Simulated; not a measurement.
{"formula": "C11H18Cl2N4OPdS", "space_group": "P-1", "property": "electric field gradients and quadrupole couplings", "method": {"name": "r²SCAN+rVV10", "program": "dft", "known_error": "In our tests on 74 crystals, 83 quadrupole couplings of various elements lay typically 10% from the measured ones, and within 25% four times in five, though small ones can be far off."}, "notes": ["The gradients are for atoms at rest. Vzz is the tensor's principal value of largest size. A coupling is the size of eQVzz/h, for the isotope's tabulated quadrupole moment Q (Stone, IAEA, INDC(NDS)-0833, 2021). A site's number counts its element's sites in the structure's order.", "Our tests had no ²H, and no ¹⁴N in a molecule. Where water or a CH₃, NH₃ or NH₄ group turns, a measured coupling is an average, and can be far smaller.", "The remaining notes are on the crystal's structure and ground state.", "In a crystal of molecules, the gap in r²SCAN+rVV10 was typically 35 to 45% narrower than by G₀W₀ in our tests."], "caution": "Some of these results are doubtful; see the notes after them.", "structure": {"cell": {"a": 7.64, "b": 8.18, "c": 13.529, "alpha": 92.49, "beta": 101.93, "gamma": 104.07}, "sites": [["N", "2i", 0.077, 0.0324, 0.3522], ["N", "2i", 0.2068, 0.2196, 0.479], ["N", "2i", 0.2229, 0.0145, 0.7508], ["N", "2i", 0.4258, 0.8814, 0.7326], ["H", "2i", 0.0174, 0.0136, 0.1935], ["H", "2i", 0.0491, 0.6397, 0.0681], ["H", "2i", 0.055, 0.1806, 0.7515], ["H", "2i", 0.0652, 0.6709, 0.9385], ["H", "2i", 0.1504, 0.8464, 0.0362], ["H", "2i", 0.1838, 0.3455, 0.6121], ["H", "2i", 0.1871, 0.8263, 0.4083], ["H", "2i", 0.2119, 0.4715, 0.5095], ["H", "2i", 0.2647, 0.4623, 0.1366], ["H", "2i", 0.3058, 0.5179, 0.0139], ["H", "2i", 0.3568, 0.0711, 0.5731], ["H", "2i", 0.3336, 0.9057, 0.2304], ["H", "2i", 0.3488, 0.2227, 0.2519], ["H", "2i", 0.4039, 0.4075, 0.5803], ["H", "2i", 0.4026, 0.2664, 0.7914], ["H", "2i", 0.431, 0.6298, 0.7134], ["H", "2i", 0.4555, 0.4157, 0.0937], ["H", "2i", 0.485, 0.2421, 0.3787], ["Pd", "2i", 0.0307, 0.6571, 0.6965], ["C", "2i", 0.0472, 0.7268, 0.0093], ["C", "2i", 0.0416, 0.0445, 0.7454], ["C", "2i", 0.0942, 0.1952, 0.3859], ["C", "2i", 0.1795, 0.9553, 0.4227], ["C", "2i", 0.2433, 0.8583, 0.7277], ["C", "2i", 0.2546, 0.3708, 0.5499], ["C", "2i", 0.2622, 0.0743, 0.5025], ["C", "2i", 0.3139, 0.4273, 0.0704], ["C", "2i", 0.3909, 0.1347, 0.7712], ["C", "2i", 0.4812, 0.9501, 0.24], ["C", "2i", 0.5117, 0.7531, 0.7014], ["O", "2i", 0.1743, 0.1096, 0.0978], ["S", "2i", 0.1725, 0.2233, 0.0129], ["Cl", "2i", 0.1892, 0.4936, 0.8057], ["Cl", "2i", 0.2437, 0.5683, 0.3315]], "relaxed_in": "r²SCAN+rVV10", "starting_structure": "a measured one from the Crystallography Open Database"}, "values": {"sites": {"N1": {"Vzz_1e21_V_per_m2": -5.61, "asymmetry": 0.18, "isotope": "14N", "quadrupole_coupling_size_MHz": 2.77, "highest_NQR_line_MHz": 2.21}, "N2": {"Vzz_1e21_V_per_m2": -4.84, "asymmetry": 0.11, "isotope": "14N", "quadrupole_coupling_size_MHz": 2.39, "highest_NQR_line_MHz": 1.86}, "N3": {"Vzz_1e21_V_per_m2": -5.63, "asymmetry": 0.19, "isotope": "14N", "quadrupole_coupling_size_MHz": 2.78, "highest_NQR_line_MHz": 2.21}, "N4": {"Vzz_1e21_V_per_m2": -4.74, "asymmetry": 0.13, "isotope": "14N", "quadrupole_coupling_size_MHz": 2.34, "highest_NQR_line_MHz": 1.83}, "H1": {"Vzz_1e21_V_per_m2": 2.33, "asymmetry": 0.07, "isotope": "2H", "quadrupole_coupling_size_MHz": 0.161, "highest_NQR_line_MHz": 0.124}, "H2": {"Vzz_1e21_V_per_m2": 2.75, "asymmetry": 0.03, "isotope": "2H", "quadrupole_coupling_size_MHz": 0.19, "highest_NQR_line_MHz": 0.144}, "H3": {"Vzz_1e21_V_per_m2": 2.48, "asymmetry": 0.08, "isotope": "2H", "quadrupole_coupling_size_MHz": 0.172, "highest_NQR_line_MHz": 0.132}, "H4": {"Vzz_1e21_V_per_m2": 2.69, "asymmetry": 0.03, "isotope": "2H", "quadrupole_coupling_size_MHz": 0.186, "highest_NQR_line_MHz": 0.141}, "H5": {"Vzz_1e21_V_per_m2": 2.68, "asymmetry": 0.02, "isotope": "2H", "quadrupole_coupling_size_MHz": 0.185, "highest_NQR_line_MHz": 0.14}, "H6": {"Vzz_1e21_V_per_m2": 2.71, "asymmetry": 0.08, "isotope": "2H", "quadrupole_coupling_size_MHz": 0.187, "highest_NQR_line_MHz": 0.144}, "H7": {"Vzz_1e21_V_per_m2": 2.71, "asymmetry": 0.11, "isotope": "2H", "quadrupole_coupling_size_MHz": 0.187, "highest_NQR_line_MHz": 0.145}, "H8": {"Vzz_1e21_V_per_m2": 2.73, "asymmetry": 0.09, "isotope": "2H", "quadrupole_coupling_size_MHz": 0.189, "highest_NQR_line_MHz": 0.146}, "H9": {"Vzz_1e21_V_per_m2": 2.66, "asymmetry": 0.03, "isotope": "2H", "quadrupole_coupling_size_MHz": 0.184, "highest_NQR_line_MHz": 0.139}, "H10": {"Vzz_1e21_V_per_m2": 2.76, "asymmetry": 0.02, "isotope": "2H", "quadrupole_coupling_size_MHz": 0.191, "highest_NQR_line_MHz": 0.144}, "H11": {"Vzz_1e21_V_per_m2": 2.93, "asymmetry": 0.1, "isotope": "2H", "quadrupole_coupling_size_MHz": 0.202, "highest_NQR_line_MHz": 0.157}, "H12": {"Vzz_1e21_V_per_m2": 3.01, "asymmetry": 0.1, "isotope": "2H", "quadrupole_coupling_size_MHz": 0.208, "highest_NQR_line_MHz": 0.161}, "H13": {"Vzz_1e21_V_per_m2": 2.67, "asymmetry": 0.06, "isotope": "2H", "quadrupole_coupling_size_MHz": 0.184, "highest_NQR_line_MHz": 0.141}, "H14": {"Vzz_1e21_V_per_m2": 2.63, "asymmetry": 0.09, "isotope": "2H", "quadrupole_coupling_size_MHz": 0.181, "highest_NQR_line_MHz": 0.14}, "H15": {"Vzz_1e21_V_per_m2": 2.89, "asymmetry": 0.09, "isotope": "2H", "quadrupole_coupling_size_MHz": 0.2, "highest_NQR_line_MHz": 0.155}, "H16": {"Vzz_1e21_V_per_m2": 2.73, "asymmetry": 0.07, "isotope": "2H", "quadrupole_coupling_size_MHz": 0.189, "highest_NQR_line_MHz": 0.145}, "H17": {"Vzz_1e21_V_per_m2": 2.71, "asymmetry": 0.03, "isotope": "2H", "quadrupole_coupling_size_MHz": 0.187, "highest_NQR_line_MHz": 0.142}, "H18": {"Vzz_1e21_V_per_m2": 2.75, "asymmetry": 0.08, "isotope": "2H", "quadrupole_coupling_size_MHz": 0.19, "highest_NQR_line_MHz": 0.146}, "Pd": {"Vzz_1e21_V_per_m2": null}, "C1": {"Vzz_1e21_V_per_m2": 2.24, "asymmetry": 0.25}, "C2": {"Vzz_1e21_V_per_m2": -4.31, "asymmetry": 0.81}, "C3": {"Vzz_1e21_V_per_m2": -3.0, "asymmetry": 0.3}, "C4": {"Vzz_1e21_V_per_m2": -2.73, "asymmetry": 0.41}, "C5": {"Vzz_1e21_V_per_m2": -2.95, "asymmetry": 0.28}, "C6": {"Vzz_1e21_V_per_m2": 4.0, "asymmetry": 0.12}, "C7": {"Vzz_1e21_V_per_m2": -2.28, "asymmetry": 0.63}, "C8": {"Vzz_1e21_V_per_m2": 2.09, "asymmetry": 0.1}, "C9": {"Vzz_1e21_V_per_m2": -2.53, "asymmetry": 0.57}, "C10": {"Vzz_1e21_V_per_m2": -2.35, "asymmetry": 0.54}, "C11": {"Vzz_1e21_V_per_m2": 4.09, "asymmetry": 0.21}, "O": {"Vzz_1e21_V_per_m2": 16.6, "asymmetry": 0.22, "isotope": "17O", "quadrupole_coupling_size_MHz": 10.2, "highest_NQR_line_MHz": 3.04}, "S": {"Vzz_1e21_V_per_m2": -19.5, "asymmetry": 0.31, "isotope": "33S", "quadrupole_coupling_size_MHz": 32.8, "highest_NQR_line_MHz": 16.6}, "Cl1": {"Vzz_1e21_V_per_m2": 13.1, "asymmetry": 0.24, "Vzz_axis": "towards a neighbouring Pd", "isotope": "35Cl", "quadrupole_coupling_size_MHz": 25.9, "highest_NQR_line_MHz": 13.1}, "Cl2": {"Vzz_1e21_V_per_m2": 13.3, "asymmetry": 0.26, "Vzz_axis": "towards a neighbouring Pd", "isotope": "35Cl", "quadrupole_coupling_size_MHz": 26.3, "highest_NQR_line_MHz": 13.3}}}, "ground_state": {"method": "r²SCAN+rVV10", "program": "dft", "energy_above_hull_meV_per_atom": 250, "magnetic_order": "none"}, "notes_on_the_results": {"notes": ["In 10²¹ V/m², Vzz comes out as +2.61 (asymmetry 0.06) at Pd. That isn't given as a value, since it's what is left of large parts that cancel, on which our codes have disagreed.", "By Löwdin's projections, Cl1's p orbital along the axis of Vzz holds 1.73 electrons, and the two across it 1.94 each on average; Cl2's p orbital along the axis of Vzz holds 1.73 electrons, and the two across it 1.94 each on average. These counts move charge from anions to cations, so they compare only between sites with like neighbours, and to about 0.03 electron. In our tests such counts followed large changes of a gradient, but not always those of about 10%.", "Where the asymmetry is near 1, Vzz's sign and axis say little."]}, "run_times": {"this_property": ["r²SCAN+rVV10 single point with electric field gradients (76 atoms, 64 k-points): 59 s on 16 vCPUs (Intel Xeon).", "r²SCAN+rVV10 single point (76 atoms, 64 k-points): 1.7 min on 16 vCPUs (Intel Xeon).", "Together these used 43 vCPU-minutes."]}}